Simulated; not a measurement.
{"formula": "BaPt5Au7", "space_group": "Imm2", "property": "Bader charges", "method": {"name": "r²SCAN, with Bader's analysis of the density", "program": "our DFT code", "known_error": "In our tests on over 100 crystals, our DFT code's and VASP's mean charges of an element differed by 0.01 e in the median, and by about 0.3 e at most, in perchlorates, where our DFT code's match a calculation with all the electrons."}, "notes": ["Sites are numbered by element in the order of the structure's list, and are given only where an element's atoms differ by 0.05 e or more.", "A Bader charge is not an oxidation state: in a salt it's usually smaller, and in an alloy it also counts how the atoms share the space.", "Our own script averages the atoms' charges, and gives any maximum of the density on a bond between two like atoms of a non-metal or metalloid to those atoms.", "Electrons between the atoms, as in an electride, count as an atom's unless the density has a maximum there.", "The values leave out spin–orbit coupling."], "structure": {"cell": {"a": 5.507, "b": 9.374, "c": 9.397}, "sites": [["Ba", "2a", 0, 0, 0], ["Pt", "2b", 0, 0.5, 0.2566], ["Pt", "8e", 0.2504, 0.2477, 0.7519], ["Au", "2a", 0, 0, 0.3443], ["Au", "2a", 0, 0, 0.6613], ["Au", "2b", 0, 0.5, 0.727], ["Au", "4d", 0, 0.2786, 0.5013], ["Au", "4d", 0, 0.3461, -0.0009]], "relaxed_in": "r²SCAN", "starting_structure": "a calculated one from the Alexandria database"}, "values": {"mean_charges_e": {"Ba": 1.41, "Pt": -0.2, "Au": -0.06}, "charges_of_unlike_sites_e": {"Au1": -0.01, "Au2": 0.0, "Au3": -0.13, "Au4": -0.12, "Au5": -0.01}, "mean_basin_volumes_Å3": {"Ba": 22.2, "Pt": 17.7, "Au": 18.8}}, "ground_state": {"method": "r²SCAN", "program": "our DFT code", "energy_above_hull_meV_per_atom": 30, "magnetic_order": "none"}, "run_times": {"this_property": ["Our DFT code, r²SCAN single point with Bader charges (13 atoms, 360 k-points): 57 s on 16 vCPUs (Intel Xeon)."]}}